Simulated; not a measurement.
{"formula": "ZrRh2Au", "space_group": "P4/mmm", "property": "phonon-limited electrical resistivity", "method": {"name": "An attempt at harmonic phonons and their coupling to the electrons by linear response in r²SCAN, without spin–orbit coupling, and then at the Boltzmann equation, whose result our own script scales to the converged plasma energy", "program": "dft", "known_error": "In our tests it gave 0.35 to 1.6 times the measured resistivities of 37 compounds, and typically 0.85 times."}, "notes": ["Its metals are perfectly ordered here, and a real alloy of them may not be. The resistivity is the ordered model's. Scattering by disorder is left out, and can far outweigh the phonons', so the disordered alloy's may be many times higher.", "The DFT code relaxed the crystal again in r²SCAN, where its volume is the same. Linear response gave its harmonic phonons and their coupling to the electrons, on a mesh that stands for a supercell 11 Å wide. The electrons' smearing of 0.4 eV, with which the phonons were calculated, can hide a weak charge-density wave. For the sums over the Fermi surface, the phonons and their coupling were interpolated onto a much denser mesh."], "caution": "Some of these results are doubtful; see the notes after them.", "structure": {"cell": {"a": 4.094, "c": 3.814}, "sites": [["Zr", "1a", 0, 0, 0], ["Rh", "2e", 0, 0.5, 0.5], ["Au", "1c", 0.5, 0.5, 0]], "relaxed_in": "r²SCAN", "starting_structure": "a calculated one from the Alexandria database"}, "values": {"resistivity_300K_microohm_cm": null}, "ground_state": {"method": "r²SCAN", "program": "dft", "energy_above_hull_meV_per_atom": 0, "magnetic_order": "ferromagnetic", "kind_of_order_is_decided_in_this_method": false}, "notes_on_the_results": {"notes": ["No value is given. The ground state has moments, which a run in PBEsol didn't keep, and this calculation is of the crystal without them.", "The run's numbers follow all the same. They may be far off.", "By the Boltzmann equation, phonons give a perfect crystal 23.5 μΩ cm at 300 K, as the inverse of its mean conductivity. It is 24.0 in the plane of a and b, and 22.4 along c.", "Carriers, in r²SCAN: a plasma energy of 4.22 eV, 0.99 states per eV per atom at the Fermi level, and a root mean square speed of 0.33 × 10⁶ m/s. The plasma energy is a root mean square over directions. It is 4.24 in the plane of a and b, and 4.17 along c. The density of states is averaged over much less than 0.1 eV, and a mean over that range differs from it.", "Scattering: λ = 0.32, and λ_tr = 0.38 with each collision counted by how much it turns the current. Half of λ_tr comes from phonons under 14.9 meV. The lifetime, by Drude's formula, is 11.7 fs.", "In μΩ cm, the resistivity is 1207 λ_tr over the square of the plasma energy in eV, times 0.97 for how fully 300 K excites the phonons, and times 0.94 for the rest: the current favours the states that scatter least, and the bands change within kT of the Fermi level. With only the temperature and the phonons' excitation changed, as in Ziman's formula, it rises by 0.356% per K at 300 K, and falls to 3.91 μΩ cm at 77 K, where that formula errs high. Half of the resistivity at 77 K comes from phonons under 14.3 meV.", "The mean free path, weighted by the current, is 6.18 nm. A square wire 8 nm wide along c, the best of three directions at right angles, would have 31.4 μΩ cm, if its walls scatter every electron diffusely. Wires in other directions may differ: in our two tests on cubic metals, they gave up to 7% more in NiAl, and about twice as much in ReO₃.", "By Drude's formula, the resistivity is scaled from the plasma energy on the Fermi surface's mesh to the converged one. The mean free path isn't scaled, and its change with the mesh isn't given. With an eighth of the points on the mesh for the Fermi surface, the resistivity comes out 2% higher, and changes by up to 5% along single directions, and the wire's differs by 4%. The full mesh's density of states is within 3% of the converged one. The phonons' own mesh wasn't refined. The phonons were calculated directly at none of the wavevectors that would double the primitive cell, so an instability there could be missed.", "The Fermi level lies on a narrow peak, where the density of states is 31% above its mean over about 0.2 eV either way. The smeared phonons don't feel that peak, and scattering would wash it out, so λ may be too high. Spin–orbit coupling is left out, which may matter with Au.", "The remaining notes are on the crystal's structure and ground state.", "The magnetic order is undecided, since the lowest states are too close to rank with confidence. DFT often gives a metal weak moments that the real one lacks, so this one's may not be real."]}, "run_times": {"this_property": ["r²SCAN single point (4 atoms, 128 k-points): 6 s on 4 vCPUs (Intel Xeon).", "r²SCAN relaxation (4 atoms, 588 k-points, 4 steps): 13 s on 4 vCPUs (Intel Xeon).", "r²SCAN relaxation (4 atoms, 3,072 k-points, 3 steps): 12 s on 16 vCPUs (Intel Xeon).", "r²SCAN DFPT electron–phonon coupling with its ground state, Boltzmann resistivity and Eliashberg equations (4 atoms, 9×9×9 k-mesh, 3×3×3 q-mesh, 22×22×22 fine k- and q-mesh): 4.9 min on 60 vCPUs (Intel Xeon).", "Together these used 5.0 vCPU-hours."]}}